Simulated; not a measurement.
{"series": "Wet etching by HF, with 6 further water molecules: Si–SiH₃, with H or OH on the centre", "what_changes": "the number of OH groups on the centre", "about": "These values are gathered from the members' own records, and the series may have further members that aren't given here. A pair of members is compared in the methods that have both. The methods disagree on it if two put it in opposite orders, each by more than any stated margin, and it's otherwise too close to tell if one is within that margin. Signs are counted likewise. A percentage is null where the mean size is within the margin. Agreement between methods doesn't show that they're right.", "quantities": [{"quantity": "the free-energy barrier at 25 °C, in kJ/mol, as the largest rise from the separate reactants, their complex or an intermediate", "methods_and_checks": ["Each cluster is a free molecule, whose name gives the bond that breaks after a dash, or as atoms 1 and 2 of its SMILES, and one step's rate isn't a film's etch rate. The functionals' values are def2-TZVPD single points by PySCF 2.15.1, in SMD water unless another continuum is named, on B3LYP-D4's structures, which a learned potential proposed, and with B3LYP-D4's vibrations. Any CCSD(T) is Psi4 1.11's DLPNO, with MP2's correction to the basis limit and ωB97M-V's solvation. The separate reactants are the cluster alone, and the etchant with its waters, each at 1 mol/L but for water, which is pure. Every method's barrier is along the path whose top is the lowest found by ωB97M-V, though it may start from a minimum beside that path, and every method's highest free energy is on that same path, which needn't be the lowest by the other methods. These calculations missed their check against measurements. ωB97M-V's barriers are 13 kJ/mol (17%) off on average for molecules in water, and order 49 of 53 clearly different pairs rightly, but its differences are about as far off as the measured ones are large. Against films' etch rates it's 27 kJ/mol (30%) off for Si, Ge and their compounds, and 44 (54%) too low for metals' oxides. It orders only 24 of 35 clear pairs of films rightly, and wrongly makes nitride faster than silica in dilute HF, and Ge slower than Si in H₂O₂."], "members": [{"member": "SiH₃–SiH₃", "note": "Associative.", "ωB97M-V": 94.1, "PBE0-D3(BJ)": 102.7, "r²SCAN-D4": 96.3, "LC-ωPBE-D3(BJ)": 110.9, "CCSD(T)": 103.9, "ωB97M-V in C-PCM": 103.7}, {"member": "Si(OH)₃–SiH₃", "note": "Associative.", "ωB97M-V": 71.1, "PBE0-D3(BJ)": 74.5, "r²SCAN-D4": 68.4, "LC-ωPBE-D3(BJ)": 93.1, "ωB97M-V in C-PCM": 78.1}], "agreement": {"margin": 4.0, "all methods": {"on_each_member's_sign": {"agree": 2, "disagree": 0}, "on_each_pair's_order": {"agree": 1, "disagree": 0}}, "PBE0-D3(BJ) against ωB97M-V": {"on_each_member's_sign": {"agree": 2, "disagree": 0}, "on_each_pair's_order": {"agree": 1, "disagree": 0}, "mean_difference": 6.0, "mean_absolute_difference_as_percent_of_the_mean_size": 7.3, "mean_absolute_difference_in_changes_between_members_as_percent_of_their_mean_size": 22.6}, "r²SCAN-D4 against ωB97M-V": {"on_each_member's_sign": {"agree": 2, "disagree": 0}, "on_each_pair's_order": {"agree": 1, "disagree": 0}, "mean_difference": -0.25, "mean_absolute_difference_as_percent_of_the_mean_size": 3.0, "mean_absolute_difference_in_changes_between_members_as_percent_of_their_mean_size": 21.3}, "LC-ωPBE-D3(BJ) against ωB97M-V": {"on_each_member's_sign": {"agree": 2, "disagree": 0}, "on_each_pair's_order": {"agree": 1, "disagree": 0}, "mean_difference": 19.4, "mean_absolute_difference_as_percent_of_the_mean_size": 23.5, "mean_absolute_difference_in_changes_between_members_as_percent_of_their_mean_size": 22.6}, "ωB97M-V in C-PCM against ωB97M-V": {"on_each_member's_sign": {"agree": 2, "disagree": 0}, "on_each_pair's_order": {"agree": 1, "disagree": 0}, "mean_difference": 8.3, "mean_absolute_difference_as_percent_of_the_mean_size": 10.0, "mean_absolute_difference_in_changes_between_members_as_percent_of_their_mean_size": 11.3}}}, {"quantity": "the path's highest free energy above the separate reactants at 25 °C, in kJ/mol", "methods_and_checks": ["Each cluster is a free molecule, whose name gives the bond that breaks after a dash, or as atoms 1 and 2 of its SMILES, and one step's rate isn't a film's etch rate. The functionals' values are def2-TZVPD single points by PySCF 2.15.1, in SMD water unless another continuum is named, on B3LYP-D4's structures, which a learned potential proposed, and with B3LYP-D4's vibrations. Any CCSD(T) is Psi4 1.11's DLPNO, with MP2's correction to the basis limit and ωB97M-V's solvation. The separate reactants are the cluster alone, and the etchant with its waters, each at 1 mol/L but for water, which is pure. Every method's barrier is along the path whose top is the lowest found by ωB97M-V, though it may start from a minimum beside that path, and every method's highest free energy is on that same path, which needn't be the lowest by the other methods. These calculations missed their check against measurements. ωB97M-V's barriers are 13 kJ/mol (17%) off on average for molecules in water, and order 49 of 53 clearly different pairs rightly, but its differences are about as far off as the measured ones are large. Against films' etch rates it's 27 kJ/mol (30%) off for Si, Ge and their compounds, and 44 (54%) too low for metals' oxides. It orders only 24 of 35 clear pairs of films rightly, and wrongly makes nitride faster than silica in dilute HF, and Ge slower than Si in H₂O₂."], "members": [{"member": "SiH₃–SiH₃", "ωB97M-V": 94.1, "PBE0-D3(BJ)": 102.7, "r²SCAN-D4": 96.3, "LC-ωPBE-D3(BJ)": 110.9, "CCSD(T)": 103.9, "ωB97M-V in C-PCM": 103.7}, {"member": "Si(OH)₃–SiH₃", "ωB97M-V": 71.1, "PBE0-D3(BJ)": 74.5, "r²SCAN-D4": 68.4, "LC-ωPBE-D3(BJ)": 93.1, "ωB97M-V in C-PCM": 78.1}], "agreement": {"margin": 4.0, "all methods": {"on_each_member's_sign": {"agree": 2, "disagree": 0}, "on_each_pair's_order": {"agree": 1, "disagree": 0}}, "PBE0-D3(BJ) against ωB97M-V": {"on_each_member's_sign": {"agree": 2, "disagree": 0}, "on_each_pair's_order": {"agree": 1, "disagree": 0}, "mean_difference": 6.0, "mean_absolute_difference_as_percent_of_the_mean_size": 7.3, "mean_absolute_difference_in_changes_between_members_as_percent_of_their_mean_size": 22.6}, "r²SCAN-D4 against ωB97M-V": {"on_each_member's_sign": {"agree": 2, "disagree": 0}, "on_each_pair's_order": {"agree": 1, "disagree": 0}, "mean_difference": -0.25, "mean_absolute_difference_as_percent_of_the_mean_size": 3.0, "mean_absolute_difference_in_changes_between_members_as_percent_of_their_mean_size": 21.3}, "LC-ωPBE-D3(BJ) against ωB97M-V": {"on_each_member's_sign": {"agree": 2, "disagree": 0}, "on_each_pair's_order": {"agree": 1, "disagree": 0}, "mean_difference": 19.4, "mean_absolute_difference_as_percent_of_the_mean_size": 23.5, "mean_absolute_difference_in_changes_between_members_as_percent_of_their_mean_size": 22.6}, "ωB97M-V in C-PCM against ωB97M-V": {"on_each_member's_sign": {"agree": 2, "disagree": 0}, "on_each_pair's_order": {"agree": 1, "disagree": 0}, "mean_difference": 8.3, "mean_absolute_difference_as_percent_of_the_mean_size": 10.0, "mean_absolute_difference_in_changes_between_members_as_percent_of_their_mean_size": 11.3}}}, {"quantity": "the free energy of the whole reaction with the neutral reagent, between separate molecules with no explicit water at 25 °C, in kJ/mol", "methods_and_checks": ["Each cluster is a free molecule, whose name gives the bond that breaks after a dash, or as atoms 1 and 2 of its SMILES, and one step's rate isn't a film's etch rate. The functionals' values are def2-TZVPD single points by PySCF 2.15.1, in SMD water unless another continuum is named, on B3LYP-D4's structures, which a learned potential proposed, and with B3LYP-D4's vibrations. Any CCSD(T) is Psi4 1.11's DLPNO, with MP2's correction to the basis limit and ωB97M-V's solvation. The separate reactants are the cluster alone, and the etchant with its waters, each at 1 mol/L but for water, which is pure.", "Against eight measured equilibria, ωB97M-V's net reactions are 28 kJ/mol (109%) too favourable for the four in which HF replaces a borate's OH, and 6 (47%) off on average for the rest.", "Against the NBS tables (Wagman et al., J. Phys. Chem. Ref. Data 11, Suppl. 2, 1982), ωB97M-V in SMD hydrates a lone HF 14 kJ/mol (43%) too weakly, and a water 4 kJ/mol (16%) too strongly, which by itself makes the side with HF too high."], "members": [{"member": "SiH₃–SiH₃", "ωB97M-V": -116.2, "PBE0-D3(BJ)": -93.1, "r²SCAN-D4": -108.8, "LC-ωPBE-D3(BJ)": -101.3, "CCSD(T)": -111.1, "ωB97M-V in C-PCM": -117.5}, {"member": "Si(OH)₃–SiH₃", "ωB97M-V": -163.8, "PBE0-D3(BJ)": -142.8, "r²SCAN-D4": -160.7, "LC-ωPBE-D3(BJ)": -148.9, "CCSD(T)": -160.9, "ωB97M-V in C-PCM": -165.5}], "agreement": {"margin": 4.0, "all methods": {"on_each_member's_sign": {"agree": 2, "disagree": 0}, "on_each_pair's_order": {"agree": 1, "disagree": 0}}, "PBE0-D3(BJ) against ωB97M-V": {"on_each_member's_sign": {"agree": 2, "disagree": 0}, "on_each_pair's_order": {"agree": 1, "disagree": 0}, "mean_difference": 22.1, "mean_absolute_difference_as_percent_of_the_mean_size": 15.8, "mean_absolute_difference_in_changes_between_members_as_percent_of_their_mean_size": 4.4}, "r²SCAN-D4 against ωB97M-V": {"on_each_member's_sign": {"agree": 2, "disagree": 0}, "on_each_pair's_order": {"agree": 1, "disagree": 0}, "mean_difference": 5.25, "mean_absolute_difference_as_percent_of_the_mean_size": 3.8, "mean_absolute_difference_in_changes_between_members_as_percent_of_their_mean_size": 9.0}, "LC-ωPBE-D3(BJ) against ωB97M-V": {"on_each_member's_sign": {"agree": 2, "disagree": 0}, "on_each_pair's_order": {"agree": 1, "disagree": 0}, "mean_difference": 14.9, "mean_absolute_difference_as_percent_of_the_mean_size": 10.6, "mean_absolute_difference_in_changes_between_members_as_percent_of_their_mean_size": 0.0}, "CCSD(T) against ωB97M-V": {"on_each_member's_sign": {"agree": 2, "disagree": 0}, "on_each_pair's_order": {"agree": 1, "disagree": 0}, "mean_difference": 4.0, "mean_absolute_difference_as_percent_of_the_mean_size": 2.9, "mean_absolute_difference_in_changes_between_members_as_percent_of_their_mean_size": 4.6}, "ωB97M-V in C-PCM against ωB97M-V": {"on_each_member's_sign": {"agree": 2, "disagree": 0}, "on_each_pair's_order": {"agree": 1, "disagree": 0}, "mean_difference": -1.5, "mean_absolute_difference_as_percent_of_the_mean_size": 1.1, "mean_absolute_difference_in_changes_between_members_as_percent_of_their_mean_size": 0.8}}}]}